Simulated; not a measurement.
{"formula": "ZrRuRhPt", "space_group": "Pmmm", "property": "optical response and colour of a metal", "method": {"name": "r²SCAN", "program": "dft", "known_error": "In our tests on 21 metals, its reflectance near 633 nm missed the measured one by 4 percentage points in the median, but by 19 to 28 in copper, TiN and AuAl₂, and in an earlier test by 38 in VN."}, "notes": ["The spectrum is that of independent particles, without local fields or spin–orbit coupling. The free electrons' damping isn't calculated, but taken as 0.1 eV. The transitions between bands are smeared by 0.1 eV, and their lifetimes, which would smooth peaks and dips, are left out.", "A reflectance is a flat surface's at normal incidence, and the colour is that of its mirror reflection in daylight. They and ε are means over polarisations. The film is free-standing and has that mean ε, and the sunlight is AM1.5G. The sphere is far smaller than the wavelength, and a value for a range is a mean over photon energy. The dip is the lowest clear local minimum from 390 to 750 nm, and its place is only rough.", "The lowest plasmon is taken as the first energy at which ε₁ rises through zero with an ε₂ under 2, or under 5 if that zero is sharp. The strongest peak of energy loss can lie far higher. Over 8 eV ε₁ often grazes zero, so the plasmon can be many eV wide, and another zero could have counted. Its energy hasn't been tested against measurement."], "values": {"unscreened_plasma_energy_of_free_electrons_eV": 5.92, "least_unscreened_plasma_energy_over_polarisations_eV": 5.64, "polarisation_of_plasmon_and_onset": "none, as they are those of the mean ε", "lowest_plasmon_eV": 12.79, "interband_onset_eV": null, "reflectance_percent": {"450 nm": 56, "550 nm": 50, "633 nm": 55, "650 nm": 58}, "permittivity_at_633_nm": {"ε1": -2.2, "ε2": 20}, "dip_in_reflectance": {"wavelength_nm": 560, "reflectance_percent": 49}, "interband_ε2": {"0.5 eV": 43, "0.75 eV": 36, "1 eV": 42, "1.25 eV": 41, "1.5 eV": 37, "2 eV": 19, "3 eV": 26, "5 eV": 12}, "plasmonic_quality_−ε1/ε2_at_633_nm": 0.11, "colour_CIELAB": {"L*": 77, "a*": 2, "b*": -4, "C*": 4}, "sunlight_absorbed_by_an_opaque_piece_percent": 38, "daylight_through_a_10_nm_film_percent": 21, "width_of_hyperbolic_range_eV": 0.0, "absorption_of_a_small_sphere_in_water_um2_per_um3": {"400 to 700 nm": 10, "700 to 1350 nm": 3.8}, "mean_interband_ε2_from_800_to_2500_nm": 39}, "structure": {"cell": {"a": 3.9, "b": 3.954, "c": 4.016}, "sites": [["Zr", "1a", 0, 0, 0], ["Ru", "1f", 0.5, 0.5, 0], ["Rh", "1d", 0.5, 0, 0.5], ["Pt", "1g", 0, 0.5, 0.5]], "relaxed_in": "r²SCAN", "starting_structure": "a calculated one from the Alexandria database"}, "ground_state": {"method": "r²SCAN", "program": "dft", "energy_above_hull_meV_per_atom": 58, "magnetic_order": "none"}, "notes_on_the_results": {"notes": ["The free electrons' plasma energy is 5.92 eV (5.6 along a, 5.8 along b and 6.3 along c). The mean ε₁ first rises through zero at 2.02 eV, but with an ε₂ of 19 that is too damped to count as a plasmon. The lowest zero that is sharp, or has little loss, is the plasmon at 12.79 eV.", "Up to 8 eV, the mean ε₂ of the transitions between bands has local peaks of 44 at 1.1 eV and 27 at 3.2 eV. It is already over 1 at 0.3 eV, the lowest energy that is looked at, so no onset is given. A clear window, in which it stays under 1 just above the plasmon, is looked for only where the plasmon lies under 5 eV.", "At 633 nm, by axis, ε is −5.2 + 23i along a, −1.5 + 20i along b and 0.06 + 16i along c. Depending on the polarisation, it reflects 61% along a, 55% along b and 50% along c, a contrast of 11 points.", "Between 0.5 and 5 eV, a small sphere of it in water absorbs with its most prominent peak at 2.04 eV, where its cross-section for each volume is 11 μm² per μm³ and ε is 2.8 + 17i for the polarisation that absorbs most. By 5 eV that cross-section has risen further, to 40. The sphere's plasmon needs ε₁ near −3.5 and a small ε₂.", "From 0.80 eV to 1.53 eV, ε₁ is negative for one polarisation and positive for another, and that is the widest of several such stretches. But to count as hyperbolic it has to be larger in size than ε₂ in both, and no such range is 0.05 eV wide. Within that stretch it comes nearest at 1.28 eV, where ε is 11 + 41i along a, −11 + 49i along b and −13 + 35i along c."]}, "run_times": {"this_property": ["r²SCAN single point with independent-particle optics (4 atoms, 972 k-points, 486-point k-mesh for the optics, 73 bands, k·p interpolation between the k-points): 67 s on 4 vCPUs (Intel Xeon)."]}}